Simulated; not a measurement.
{"formula": "SrTiO3", "space_group": "Pm-3m", "property": "the electronic and static permittivities, Born charges and optical vibrations at Γ", "method": {"name": "the dielectric response, starting from the crystal as relaxed in B3LYP", "program": "our DFT code", "run_in": "B3LYP", "as_run": ["Our DFT code calculated the response to a field and the vibrations at Γ by perturbation theory in B3LYP, for the relaxed crystal."], "by_quantity": ["birefringence: B3LYP, of the electrons alone, at long wavelengths; in size", "refractive index: B3LYP, of the electrons alone, at long wavelengths"], "in_general": "Perturbation theory gives the electronic permittivity and, except in most magnets, the Born charges. Where it can't take the ground state's functional, another stands in. Harmonic vibrations give the ions' part. Against measurements, r²SCAN's electronic permittivity was typically 5% off (HSE06's 2%), at worst 31% high or 66% low, and the top frequency 3%. Across 120 crystals, r²SCAN's static permittivity was typically 4% off below 20, and 21% above. Our DFT code gives the electrons' response and force constants. A repeat uses VASP. Our own scripts take slopes where runs give only forces or Berry phases, impose symmetry and sum rules, find the modes, and apply Gonze and Lee's formulas."}, "notes": ["Our DFT code calculated the response to a field and the vibrations at Γ by perturbation theory in B3LYP, for the relaxed crystal."], "caution": "Some of these results are doubtful; see the notes after them.", "values": {"electronic_permittivity": 5.17, "static_permittivity": null, "refractive_index": 2.274, "birefringence": 0, "lowest_optical_vibration_at_Γ_in_cm⁻¹": -165, "highest_vibration_at_Γ_without_the_longitudinal_shift_in_cm⁻¹": 522, "highest_vibration_at_Γ_with_the_longitudinal_shift_in_cm⁻¹": 759}, "structure": {"cell": {"a": 3.928}, "sites": [["Sr", "1a", 0, 0, 0], ["Ti", "1b", 0.5, 0.5, 0.5], ["O", "3c", 0, 0.5, 0.5]], "relaxed_in": "B3LYP", "starting_structure": "a measured one from the Crystallography Open Database"}, "notes_on_the_results": {"notes": ["Electronic permittivity ε∞, with the ions held: 5.17. Well below the gap and above the vibrations, the mean gives a refractive index of 2.274.", "Born charges in e, as means over directions: Sr +2.52, Ti +7.02, O −3.18 (principal values −5.61, −1.96 and −1.96).", "The static permittivity is too unsure to count as a result. A vibration at Γ is imaginary, at 165i cm⁻¹, so in B3LYP the crystal would distort, unless zero-point motion or heat holds it. The ions' response holds only at a minimum. Moving the atoms along the vibration at 165i cm⁻¹ would lower the space group to P4mm, R3m or Amm2, or further, depending on how its components are combined. From the electrons and the real vibrations alone, the static permittivity would be 6.08.", "Optical vibrations at Γ, without the longitudinal shift, in cm⁻¹: 165i* (×3), 151* (×3), 253 (×3), 522* (×3). Those marked * are infrared-active. The lowest one's kinetic energy is 63% O and 35% Ti, and the highest one's 98% O. With the field that a long polar wave brings, the highest frequency in any direction is 759 cm⁻¹, and that vibration's kinetic energy is 78% O and 20% Ti."], "on_the_method": {"caveats": ["The static permittivity is too unsure to count as a result. A vibration at Γ is imaginary, at 165i cm⁻¹, so in B3LYP the crystal would distort, unless zero-point motion or heat holds it."]}}, "run_times": {"this_calculation": ["Our DFT code, B3LYP DFPT Γ-point phonons with their ground state (5 atoms, 256 k-points): 4.3 min on 16 vCPUs (Intel Xeon).", "Our DFT code, B3LYP single point (5 atoms, 5×5×5 k-mesh): 18 s on 16 vCPUs (Intel Xeon).", "Our DFT code, B3LYP DFPT permittivity and Born charges with their ground state, 2 runs (5 atoms): 16 s (5×5×5 k-mesh) and 27 s (256 k-points) on 16 vCPUs (Intel Xeon).", "Together these used 85 vCPU-minutes."]}}